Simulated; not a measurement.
{"formula": "Al9CrO12(BO3)2", "space_group": "P1", "property": "orbital make-up of the electronic states", "method": {"name": "r²SCAN+U (U = 1 eV on Cr), with Löwdin's projections of the states", "program": "our DFT code", "known_error": "In our tests on eleven compounds of Cr to Ni, VASP's U, which acts on other orbitals than our DFT code's, gave the d states 1 to 9 points more of the valence edge, in one made the lowest empty state another band's, and moved the d states' centre up by up to 0.4 eV and the anion's p down by up to 0.6 in the five where those were compared, while another choice of orbitals often changes a share by 10 to 60% of itself."}, "notes": ["Our DFT code projects the states on free atoms' orbitals, made orthogonal by Löwdin's method, and our own script averages over energy, so counts and shares are approximate.", "A shell's centre is the mean energy of the middle 80% of its filled states, over all its element's atoms, and its marks are the means around their 10% and 90% points. Its count includes its share of the bonds, so a formally empty shell has one too.", "What a shell has below the lowest energy that is counted, as in the 2s bands of N, O and F, is left out, so its count can be short.", "Energies are from the valence-band top, and states are counted down to −12 eV. A shell may have gaps between its marks, so its centre is a mean and needn't be a level. Weight in a distant band can pull a mark far out, and the centre too.", "The U lowers the filled states of the shell that it acts on and raises the empty ones, so these figures depend on its size.", "The shares of the highest filled and the lowest empty state are means over any states that are degenerate with them. Those within 0.3 eV can differ, since a flatter band nearby can outweigh that state.", "The rest of the states lies in shells that aren't named, such as most elements' outer s, or in no orbital, as between the atoms. Most metals' empty p shells aren't projected on, so their neighbours' counts and shares take in part of that weight.", "The remaining notes are on the crystal's structure and ground state.", "In our tests on oxides, the gap in r²SCAN with a U missed measured ones by 0.5 eV on average, and was about as often too wide as too narrow.", "r²SCAN+U can choose the wrong magnetic order, or give one to a crystal that really has none."], "caution": "The crystal's structure or ground state is in some doubt; see the notes after the results.", "values": {"filled_shells": {"Al 3p": {"electrons_per_atom": 0.7, "centre_eV": -4.66, "lower_mark_eV": -6.9, "upper_mark_eV": -2.6}, "Cr 3d": {"electrons_per_atom": 4.1, "centre_eV": -1.96, "lower_mark_eV": -5.6, "upper_mark_eV": -0.1}, "B 2p": {"electrons_per_atom": 1.0, "centre_eV": -5.81, "lower_mark_eV": -7.6, "upper_mark_eV": -3.5}, "O 2p": {"electrons_per_atom": 5.1, "centre_eV": -3.76, "lower_mark_eV": -6.9, "upper_mark_eV": -1.8}}, "shares_within_0.3_eV_of_the_valence_band_top_percent": {"Cr 3d": 61, "O 2p": 34, "Al 3p": 2, "B 2p": 1, "the rest": 3}, "shares_within_0.3_eV_of_the_conduction_band_bottom_percent": {"Cr 3d": 68, "O 2p": 20, "Al 3p": 2, "B 2p": 1, "the rest": 9}, "shares_of_the_highest_filled_state_percent": {"Cr 3d": 58, "O 2p": 38, "Al 3p": 2, "the rest": 2}, "shares_of_the_lowest_empty_state_percent": {"Cr 3d": 69, "O 2p": 18, "Al 3p": 2, "B 2p": 1, "the rest": 10}, "other_spins_edge_below_the_valence_band_top_eV": 1.24, "other_spins_edge_above_the_conduction_band_bottom_eV": 0.41, "top_and_bottom_have_opposite_spins": false}, "structure": {"cell": {"a": 5.722, "b": 7.715, "c": 8.049, "alpha": 90.11, "beta": 110.69, "gamma": 90.12}, "sites": [["Al", "1a", 0, 0, 0], ["Al", "1a", 0.0391, 0.3507, 0.0849], ["Al", "1a", 0.1074, 0.1831, 0.7199], ["Al", "1a", 0.1812, -0.0037, 0.3721], ["Al", "1a", 0.2913, 0.5009, 0.6008], ["Al", "1a", 0.3728, 0.6835, 0.2575], ["Al", "1a", 0.4436, 0.8495, 0.8956], ["Al", "1a", 0.4829, 0.5019, 0.9784], ["Al", "1a", 0.8755, 0.6831, 0.2549], ["Cr", "1a", 0.6043, 0.185, 0.7192], ["B", "1a", 0.7256, 0.9594, 0.4553], ["B", "1a", 0.7537, 0.4642, 0.518], ["O", "1a", 0.0746, 0.8169, 0.1517], ["O", "1a", 0.093, 0.1468, 0.1933], ["O", "1a", 0.1915, 0.9834, 0.8703], ["O", "1a", 0.192, 0.6108, 0.3965], ["O", "1a", 0.2718, 0.1091, 0.5745], ["O", "1a", 0.293, 0.4842, 0.1098], ["O", "1a", 0.3846, 0.6472, 0.7839], ["O", "1a", 0.3991, 0.3193, 0.8266], ["O", "1a", 0.4828, 0.8976, 0.3929], ["O", "1a", 0.5483, 0.7455, 0.1052], ["O", "1a", 0.5729, 0.404, 0.5813], ["O", "1a", 0.6797, 0.9769, 0.8738], ["O", "1a", 0.6931, 0.591, 0.3936], ["O", "1a", 0.7946, 0.0866, 0.5797], ["O", "1a", 0.8058, 0.4834, 0.1051], ["O", "1a", 0.8991, 0.8954, 0.3879], ["O", "1a", 0.9439, 0.2473, 0.8753], ["O", "1a", 0.9935, 0.3991, 0.5836]], "relaxed_in": "r²SCAN+U (U = 1 eV on Cr)", "starting_structure": "a calculated one from the Materials Project"}, "ground_state": {"method": "r²SCAN+U", "program": "our DFT code", "energy_above_hull_meV_per_atom": 7, "magnetic_order": "ferromagnetic", "kind_of_order_is_decided_in_this_method": false}, "notes_on_the_results": {"notes": ["The remaining notes are on the crystal's structure and ground state.", "The magnetic order is undecided, since the lowest states are too close to rank with confidence.", "The gap depends on the order: in r²SCAN+U and on the same k-points, another state, with opposed spins and no net moment, has a gap that is 0.10 eV wider."]}, "run_times": {"this_property": ["Our DFT code, r²SCAN+U single point with density of states (30 atoms, 80 k-points, 616-point k-mesh for the density of states, spin-polarised): 12 min on 16 vCPUs (AMD EPYC)."]}}